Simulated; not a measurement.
{"formula": "SrAg2RhF8", "space_group": "P2/m", "property": "Bader charges", "method": {"name": "r²SCAN, with Bader's analysis of the density", "program": "our DFT code", "known_error": "In our tests on over 100 crystals, our DFT code's and VASP's mean charges of an element differed by 0.01 e in the median, and by about 0.3 e at most, in perchlorates, where our DFT code's match a calculation with all the electrons."}, "notes": ["Sites are numbered by element in the order of the structure's list, and are given only where an element's atoms differ by 0.05 e or more.", "A Bader charge is not an oxidation state: in a salt it's usually smaller, and in an alloy it also counts how the atoms share the space.", "Our own script averages the atoms' charges, and gives any maximum of the density on a bond between two like atoms of a non-metal or metalloid to those atoms.", "Electrons between the atoms, as in an electride, count as an atom's unless the density has a maximum there.", "The remaining notes are on the crystal's structure and ground state.", "Without a U, r²SCAN can turn an insulating oxide or halide with moments into a metal.", "r²SCAN can give a metal moments that are too large, or that the real one lacks, and can choose the wrong order."], "values": {"mean_charges_e": {"Ag": 0.97, "Sr": 1.74, "Rh": 1.8, "F": -0.69}, "charges_of_unlike_sites_e": {"F1": -0.77, "F2": -0.61, "F3": -0.68}, "mean_basin_volumes_Å3": {"Ag": 17.8, "Sr": 16.9, "Rh": 11.4, "F": 13.2}}, "structure": {"cell": {"a": 4.327, "b": 7.298, "c": 5.44, "beta": 96.98}, "sites": [["Ag", "2i", 0, 0.2566, 0], ["Sr", "1g", 0.5, 0, 0.5], ["Rh", "1h", 0.5, 0.5, 0.5], ["F", "2m", -0.0051, 0, 0.2472], ["F", "2n", 0.1096, 0.5, 0.281], ["F", "4o", 0.4109, 0.2957, 0.7183]], "relaxed_in": "r²SCAN", "starting_structure": "a calculated one from the Alexandria database"}, "ground_state": {"method": "r²SCAN", "program": "our DFT code", "energy_above_hull_meV_per_atom": 34, "magnetic_order": "ferromagnetic"}, "notes_on_the_results": {"notes": ["The remaining notes are on the crystal's structure and ground state.", "The ground state's Fermi level lies about 0.3 eV below a gap of about 2.0 eV, with 1 hole between them for every 12 atoms."]}, "run_times": {"this_property": ["Our DFT code, r²SCAN single point with Bader charges (12 atoms, 576 k-points, spin-polarised): 69 s on 16 vCPUs (AMD EPYC)."]}}